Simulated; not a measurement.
{"formula": "Rb2LiVO4", "space_group": "Cmc2_1", "property": "band gap", "method": {"name": "HSE06, without phonons or spin–orbit coupling, but for the values that name the coupling", "program": "dft"}, "notes": ["Coordinates of k are in the reciprocal axes of the conventional cell."], "values": {"band_gap_eV": 5.63, "gap_type": "indirect", "valence_top_at": "zone-boundary point k = (0, 1, 0)", "conduction_bottom_at": "zone-boundary point k = (0.5, 0.5, 0)", "least_direct_gap_eV": 5.68, "least_direct_gap_at": "zone-boundary point k = (0, 1, 0)", "band_gap_with_spin_orbit_eV": 5.63}, "measured": ["The measured optical gap is 3.8 eV, at an unstated temperature, by diffuse reflectance, on a polycrystalline sample, taken here to be of the form with space group Cmc2_1 (Han et al., Scientific Reports, 2017).", "A measured optical gap includes the effect of vibrations, which usually narrow it, by as much as 1 eV in the widest gaps. The exciton's binding lowers it too, and only some calculations include that. It can lie above a calculated one where the gap is indirect or forbidden, or where it is read from a Tauc plot, which depends on the kind of transition that is assumed.", "Measured: band gap 3.8 eV (orthorhombic Cmc21, powder, UV-vis-NIR diffuse reflectance)."], "structure": {"cell": {"a": 5.859, "b": 11.684, "c": 7.878}, "sites": [["Rb", "4a", 0, 0.062, 0], ["Rb", "4a", 0, 0.3952, 0.1402], ["Li", "4a", 0, 0.2012, 0.4188], ["V", "4a", 0, 0.3091, 0.7008], ["O", "4a", 0, 0.1638, 0.6674], ["O", "4a", 0, 0.3656, 0.5002], ["O", "8b", 0.2385, 0.3535, 0.8074]], "relaxed_in": "r²SCAN", "starting_structure": "a measured one from the Crystallography Open Database"}, "ground_state": {"method": "r²SCAN", "program": "dft", "energy_above_hull_meV_per_atom": 0, "band_gap_eV": 4.39, "magnetic_order": "none"}, "notes_on_the_results": {"notes": ["Spin–orbit coupling doesn't change the gap in r²SCAN on this structure, and so is taken not to change HSE06's."], "on_the_method": {"known_error": "In our tests on 35 oxides of early transition metals to which it gave over 4 eV, HSE06's gap was always wider than the measured one, mostly an edge of absorption, by 1.0 eV on average."}}, "run_times": {"this_property": ["HSE06 single point with band energies (16 atoms, 32 k-points, bands at 3 k-points): 24 s on 16 vCPUs (AMD EPYC).", "r²SCAN+SOC single point with band energies (16 atoms, 45 k-points, with a search for the band edges over many further k-points): 62 s on 16 vCPUs (AMD EPYC).", "Together these used 23 vCPU-minutes.", "Of these, the runs added for a study of the band edges with spin–orbit coupling (methods run: r²SCAN+SOC) used 17 vCPU-minutes.", "A calculation may also rest on runs that weren't added for it."]}}